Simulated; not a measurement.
{"formula": "CdGaTaO5", "space_group": "C2/c", "property": "refractive index and optical absorption", "method": {"name": "r²SCAN by independent particles, moved to HSE06's gap, without excitons, local fields, phonons or spin–orbit coupling", "program": "dft", "known_error": "In our tests on 54 crystals with direct gaps over 1.2 eV, it missed the refractive index measured below the gap by 3% on average, while Abbe numbers were about a quarter too high, and absorption near the edge was often only half the measured."}, "notes": ["The onsets share the error of HSE06's gap. In our tests on 35 oxides of early transition metals to which it gave over 4 eV, HSE06's gap was always wider than the measured one, mostly an edge of absorption, by 1.0 eV on average.", "The remaining notes are on the crystal's structure and ground state.", "In a wide-gap oxide of Ti, V, Nb, Ta, Mo or W, the gap in r²SCAN is typically 0 to 15% below the measured edge of absorption, by our tests."], "values": {"refractive_index_at_long_wavelengths": 2.02, "electronic_permittivity": 4.07, "refractive_index_at_589_nm": 2.07, "refractive_index_at_589_nm_by_polarisation": {"at 5° from c": 2.05, "along b": 2.05, "nearly perpendicular to the bc plane": 2.1}, "birefringence_at_long_wavelengths": 0.055, "birefringence_at_589_nm": 0.06, "abbe_number": 30, "onset_of_direct_absorption_at_1_per_μm_eV": 4.51, "onset_above_band_gap_eV": 0.38, "onset_of_direct_absorption_at_10_per_μm_eV": 5.21, "direct_absorption_at_589_nm_per_μm": 0, "efficiency_of_an_ideal_solar_cell_0.5_μm_thick_by_direct_absorption_percent": 0.0}, "structure": {"cell": {"a": 6.513, "b": 9.15, "c": 7.391, "beta": 113.35}, "sites": [["Cd", "4e", 0, 0.3355, 0.25], ["Ga", "4e", 0, 0.6885, 0.25], ["Ta", "4a", 0, 0, 0], ["O", "4e", 0, 0.0779, 0.25], ["O", "8f", 0.1272, 0.1926, 0.6233], ["O", "8f", 0.1903, 0.4362, 0.9312]], "relaxed_in": "r²SCAN", "starting_structure": "a calculated one from the Alexandria database"}, "ground_state": {"method": "r²SCAN", "program": "dft", "energy_above_hull_meV_per_atom": 49, "magnetic_order": "none"}, "notes_on_the_results": {"notes": ["Every transition is moved up by 1.05 eV, which makes the least direct gap 4.22 eV, as in HSE06. The band gap in HSE06 is 4.14 eV, and without phonons nothing is absorbed between the two.", "The transition across r²SCAN's least direct gap, at Γ, is forbidden or nearly so: its Kane energy 2|p|²/m is under 0.01 eV. The first transition at that point whose mean Kane energy is 1 eV or more lies 0.20 eV higher.", "Some polarisation reaches 1 per μm at 4.46 eV, and at 4.61 eV all of them do, a spread of 0.15 eV. The first polarisation lies at 11° from c and the last along b, 90° apart.", "Up to 11 eV, the mean ε₂, smoothed by 0.1 eV, has a peak of 7.0 at 6.6 eV."]}, "run_times": {"this_property": ["HSE06 single point with band energies (16 atoms, 30 k-points, bands at 5 k-points): 25 s on 16 vCPUs (Intel Xeon).", "r²SCAN single point with independent-particle optics (16 atoms, 100 k-points, 132 bands, k·p interpolation between the k-points): 2.3 min on 4 vCPUs (Intel Xeon).", "r²SCAN single point with independent-particle optics (16 atoms, 100 k-points, 1 k-point for the optics, 35 empty bands): 42 s on 4 vCPUs (Intel Xeon).", "Together these used 19 vCPU-minutes."]}}